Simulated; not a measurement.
{"formula": "CaB12H12", "space_group": "C2/c", "property": "phonon spectrum", "method": {"name": "harmonic phonons by finite displacements in r²SCAN", "program": "The DFT code for the forces and phonopy 4.13 for the interpolation, with our own scripts for the force constants and sums", "known_error": "In our tests of r²SCAN on insulators without moments, the highest optical frequency at Γ, without any longitudinal shift, was typically 1.3% from the measured one (91 crystals) and the entropy at 298 K 1.2% (62), with nine in ten within about 6 and 4%, but one soft polar mode was 30% too low."}, "notes": ["The force constants are from frozen waves at 6 distinct wavevectors, on a superlattice that is at least 13 Å across.", "The LO–TO splitting is from Born charges and ε∞ found by perturbation theory with r²SCAN.", "The optical frequencies at Γ are without the shift of the longitudinal modes.", "The sums over the modes are given whether or not the crystal survives to each temperature, and leave out anharmonicity and thermal expansion.", "An instability between the calculated wavevectors could be missed, as could a weak one to a uniform strain.", "The Debye temperature is that of a Debye spectrum with the same mean frequency, and can lie far from the usual one, which rests on the sound waves.", "The dispersion's lines are in the reciprocal axes of the conventional cell, and run from Γ up to the wave that doubles the primitive cell. A point with * is interpolated, which is least sure for the lowest branches, and can make a real mode imaginary. At ζ = 0 the longitudinal modes have their shift for that direction. Only the lowest and the highest modes are listed, and … stands for the rest.", "Wavevectors q are in the reciprocal axes of the conventional cell. After ≡ comes the shortest equivalent one.", "The remaining notes are on the crystal's structure and ground state.", "The gap in r²SCAN is typically 20 to 30% too narrow, by our tests."], "caution": "Some of these results are doubtful; see the notes after them.", "structure": {"cell": {"a": 6.923, "b": 12.484, "c": 10.692, "beta": 90.61}, "sites": [["Ca", "4e", 0, 0.1703, 0.25], ["B", "8f", 0.0371, 0.163, 0.9066], ["B", "8f", 0.083, 0.0486, 0.8133], ["B", "8f", 0.0837, 0.2783, 0.8137], ["B", "8f", 0.1558, 0.2337, 0.6639], ["B", "8f", 0.1586, 0.0917, 0.6622], ["B", "8f", 0.2306, 0.163, 0.7995], ["H", "8f", 0.0679, 0.1628, 0.0167], ["H", "8f", 0.1055, 0.3378, 0.1625], ["H", "8f", 0.1448, 0.3599, 0.8573], ["H", "8f", 0.1481, 0.0309, 0.3612], ["H", "8f", 0.2297, 0.4575, 0.3987], ["H", "8f", 0.2347, 0.2155, 0.3988]], "relaxed_in": "r²SCAN", "starting_structure": "a calculated one from the Materials Project"}, "values": {"has_imaginary_modes": null, "highest_frequency_cm-1": 2650, "optical_frequencies_at_gamma_cm-1": [50, 56, 71, 79, 88, 101, 120, 165, 167, 181, 186, 193, 194, 195, 200, 542, 544, 547, 550, 551, 551, 557, 562, 562, 563, 587, 588, 589, 589, 595, 600, 600, 602, 605, 607, 677, 681, 683, 687, 692, 696, 696, 697, 716, 718, 724, 726, 741, 748, 748, 751, 757, 757, 760, 764, 764, 765, 771, 771, 774, 775, 777, 777, 777, 778, 782, 783, 804, 806, 815, 817, 824, 827, 842, 844, 866, 867, 867, 868, 880, 880, 897, 897, 908, 912, 919, 926, 927, 928, 929, 932, 939, 944, 944, 944, 944, 945, 947, 951, 958, 958, 962, 962, 972, 973, 989, 992, 994, 995, 1034, 1036, 1038, 1038, 1062, 1067, 1074, 1084, 1088, 1090, 1103, 1105, 1135, 1143, 2526, 2526, 2532, 2533, 2535, 2537, 2547, 2548, 2555, 2555, 2559, 2565, 2574, 2577, 2578, 2587, 2592, 2592, 2604, 2610, 2645, 2646, 2647, 2649], "highest_longitudinal_frequency_at_gamma_cm-1": 2650, "frequencies_at_zone_boundary_cm-1": {"q = (1, 0, 0) ≡ (0, 1, 0)": [33, 42, 42, 66, 90, 94, 97, 109, 134, 134, 156, 161, 172, 177, 194, 195, 214, 220, 543, 545, 548, 550, 551, 552, 559, 560, 563, 563, 590, 591, 593, 594, 596, 599, 600, 601, 602, 604, 678, 679, 684, 684, 691, 692, 694, 697, 716, 717, 723, 724, 744, 748, 750, 750, 756, 758, 760, 761, 762, 764, 771, 771, 773, 774, 774, 780, 780, 780, 782, 783, 800, 803, 813, 818, 824, 827, 842, 842, 867, 867, 867, 868, 880, 880, 895, 898, 909, 911, 921, 922, 929, 929, 932, 932, 938, 942, 943, 943, 945, 945, 949, 952, 956, 958, 961, 964, 973, 973, 985, 992, 996, 997, 1034, 1035, 1038, 1038, 1062, 1066, 1074, 1085, 1088, 1090, 1108, 1109, 1136, 1142, 2526, 2527, 2534, 2535, 2537, 2545, 2548, 2549, 2555, 2555, 2559, 2564, 2573, 2577, 2578, 2587, 2593, 2597, 2599, 2610, 2645, 2646, 2648, 2649], "q = (0, 0, 1/2)": [38, 38, 51, 51, 61, 61, 71, 71, 121, 121, 167, 167, 185, 185, 194, 194, 200, 200, 543, 543, 548, 548, 552, 552, 559, 559, 562, 562, 587, 587, 590, 590, 598, 598, 600, 600, 606, 606, 679, 679, 686, 686, 693, 693, 696, 696, 717, 717, 725, 725, 744, 744, 750, 750, 756, 756, 762, 762, 766, 766, 771, 771, 776, 776, 776, 776, 778, 778, 781, 781, 805, 805, 815, 815, 825, 825, 843, 843, 866, 866, 868, 868, 880, 880, 897, 897, 910, 910, 923, 923, 928, 928, 930, 930, 942, 942, 943, 943, 944, 944, 950, 950, 958, 958, 962, 962, 972, 972, 990, 990, 994, 994, 1035, 1035, 1038, 1038, 1064, 1064, 1080, 1080, 1088, 1088, 1104, 1104, 1140, 1140, 2526, 2526, 2533, 2533, 2537, 2537, 2548, 2548, 2556, 2556, 2562, 2562, 2576, 2576, 2586, 2586, 2600, 2600, 2608, 2608, 2646, 2646, 2648, 2648], "q = (1, 0, 1/2) ≡ (0, 1, 1/2)": [45, 45, 66, 66, 83, 83, 98, 98, 138, 138, 156, 156, 176, 176, 194, 194, 220, 220, 544, 544, 549, 549, 551, 551, 560, 560, 562, 562, 590, 590, 594, 594, 598, 598, 600, 600, 604, 604, 678, 678, 684, 684, 692, 692, 695, 695, 714, 714, 725, 725, 745, 745, 754, 754, 754, 754, 759, 759, 765, 765, 772, 772, 775, 775, 777, 777, 779, 779, 782, 782, 801, 801, 815, 815, 826, 826, 842, 842, 867, 867, 868, 868, 880, 880, 896, 896, 910, 910, 922, 922, 929, 929, 931, 931, 940, 940, 942, 942, 945, 945, 951, 951, 957, 957, 963, 963, 973, 973, 989, 989, 996, 996, 1034, 1034, 1038, 1038, 1063, 1063, 1081, 1081, 1088, 1088, 1108, 1108, 1139, 1139, 2526, 2526, 2536, 2536, 2538, 2538, 2548, 2548, 2556, 2556, 2561, 2561, 2575, 2575, 2586, 2586, 2593, 2593, 2605, 2605, 2646, 2646, 2648, 2648], "q = (1/2, 1/2, 1/2)": [52, 59, 67, 74, 75, 78, 87, 116, 129, 134, 148, 149, 161, 171, 197, 198, 213, 219, 543, 543, 548, 550, 556, 557, 557, 560, 562, 564, 586, 589, 592, 593, 596, 597, 598, 600, 604, 606, 677, 681, 681, 683, 689, 693, 693, 696, 717, 719, 725, 725, 745, 745, 753, 753, 757, 758, 759, 761, 762, 766, 767, 771, 773, 774, 774, 777, 779, 782, 782, 784, 802, 805, 816, 817, 827, 830, 838, 840, 866, 867, 868, 868, 881, 881, 896, 896, 910, 912, 919, 921, 926, 929, 936, 938, 938, 940, 942, 943, 945, 947, 949, 953, 956, 957, 962, 963, 971, 971, 989, 989, 989, 990, 1036, 1038, 1038, 1039, 1064, 1069, 1073, 1087, 1089, 1090, 1105, 1105, 1139, 1143, 2527, 2527, 2532, 2532, 2538, 2544, 2546, 2548, 2554, 2560, 2560, 2561, 2574, 2576, 2580, 2589, 2594, 2599, 2600, 2604, 2646, 2646, 2648, 2649], "q = (1/2, 1/2, 0)": [54, 60, 63, 72, 79, 87, 96, 108, 126, 132, 140, 150, 163, 170, 195, 199, 212, 220, 543, 544, 547, 551, 556, 557, 559, 559, 562, 563, 588, 588, 592, 593, 596, 597, 598, 598, 605, 606, 678, 680, 681, 683, 690, 692, 694, 695, 717, 717, 724, 726, 744, 748, 749, 757, 757, 758, 759, 760, 763, 763, 769, 771, 773, 774, 777, 777, 779, 780, 783, 783, 803, 804, 815, 816, 829, 829, 838, 839, 866, 867, 868, 868, 881, 882, 896, 897, 910, 911, 919, 921, 926, 928, 936, 937, 939, 940, 941, 942, 946, 947, 951, 951, 956, 957, 962, 962, 971, 971, 989, 989, 989, 990, 1037, 1038, 1038, 1038, 1066, 1066, 1080, 1080, 1089, 1090, 1105, 1106, 1140, 1142, 2527, 2527, 2531, 2532, 2540, 2542, 2547, 2547, 2555, 2555, 2563, 2564, 2574, 2575, 2584, 2586, 2592, 2592, 2602, 2607, 2646, 2646, 2648, 2649]}, "dispersion_cm-1": {"(ζ, 0, 0)": {"ζ = 0": [0, 0, 0, 50, 56, 78, 79, 88, 110, 120, 165, 167, 181, 186, 193, 194, 200, "…", 2610, 2646, 2647, 2647, 2649], "ζ = 1/2*": [38, 52, 72, 73, 94, 96, 100, 112, 117, 124, 140, 147, 161, 172, 197, "…", 2607, 2646, 2646, 2648, 2649], "ζ = 1": [33, 41, 42, 66, 90, 94, 97, 109, 134, 134, 156, 161, 172, 177, 194, "…", 2610, 2645, 2646, 2648, 2649]}, "(0, ζ, 0)": {"ζ = 0": [0, 0, 0, 50, 56, 71, 79, 88, 101, 120, 165, 167, 181, 186, 193, 195, 200, "…", 2610, 2645, 2646, 2647, 2650], "ζ = 1/2*": [21, 36, 52, 57, 81, 86, 93, 104, 105, 114, 158, 168, 168, 179, 193, "…", 2609, 2645, 2646, 2647, 2649], "ζ = 1": [33, 41, 42, 66, 90, 94, 97, 109, 134, 134, 156, 161, 172, 177, 194, "…", 2610, 2645, 2646, 2648, 2649]}, "(0, 0, ζ)": {"ζ = 0": [0, 0, 0, 50, 56, 75, 79, 88, 120, 126, 167, 168, 181, 186, 193, 194, 200, "…", 2610, 2646, 2647, 2648, 2649], "ζ = 1/4*": [20, 27, 36, 51, 53, 73, 73, 84, 119, 125, 167, 167, 183, 186, 194, "…", 2609, 2646, 2647, 2648, 2649], "ζ = 1/2": [38, 38, 51, 51, 61, 61, 71, 71, 121, 121, 167, 167, 185, 185, 194, 194, 200, 200, 543, 543, 548, 548, 552, 552, 559, 559, 562, 562, 587, 587, "…", 2586, 2586, 2600, 2600, 2608, 2608, 2646, 2646, 2648, 2648]}}, "density_of_states": {"bin_width_cm-1": 200, "percent_of_modes": [10, 2, 12, 23, 28, 9, 0, 0, 0, 0, 0, 0, 12, 4]}, "mean_frequency_cm-1": 1018, "mean_frequency_by_element_cm-1": {"Ca": 150, "B": 725, "H": 1384}, "debye_temperature_of_the_mean_frequency_K": 1953, "widest_gap_cm-1": 1383, "branch_groups": [{"branches": 18, "range_cm-1": [0, 230], "kinetic_energy_percent": {"B": 58, "Ca": 33}}, {"branches": 10, "range_cm-1": [542, 564], "kinetic_energy_percent": {"B": 86, "H": 14}}, {"branches": 10, "range_cm-1": [586, 607], "kinetic_energy_percent": {"B": 89, "H": 11}}, {"branches": 8, "range_cm-1": [676, 697], "kinetic_energy_percent": {"B": 67, "H": 33}}, {"branches": 4, "range_cm-1": [714, 726], "kinetic_energy_percent": {"B": 51, "H": 49}}, {"branches": 20, "range_cm-1": [741, 785], "kinetic_energy_percent": {"B": 58, "H": 42}}, {"branches": 2, "range_cm-1": [800, 806], "kinetic_energy_percent": {"B": 69, "H": 31}}, {"branches": 4, "range_cm-1": [813, 830], "kinetic_energy_percent": {"B": 51, "H": 49}}, {"branches": 2, "range_cm-1": [838, 844], "kinetic_energy_percent": {"B": 73, "H": 27}}, {"branches": 4, "range_cm-1": [865, 868], "kinetic_energy_percent": {"B": 62, "H": 38}}, {"branches": 2, "range_cm-1": [879, 882], "kinetic_energy_percent": {"B": 60, "H": 40}}, {"branches": 2, "range_cm-1": [895, 898], "kinetic_energy_percent": {"H": 53, "B": 47}}, {"branches": 20, "range_cm-1": [908, 964], "kinetic_energy_percent": {"H": 61, "B": 39}}, {"branches": 2, "range_cm-1": [971, 973], "kinetic_energy_percent": {"H": 57, "B": 43}}, {"branches": 4, "range_cm-1": [985, 997], "kinetic_energy_percent": {"H": 67, "B": 33}}, {"branches": 4, "range_cm-1": [1034, 1039], "kinetic_energy_percent": {"H": 74, "B": 26}}, {"branches": 6, "range_cm-1": [1062, 1090], "kinetic_energy_percent": {"H": 76, "B": 23}}, {"branches": 2, "range_cm-1": [1103, 1109], "kinetic_energy_percent": {"H": 68, "B": 32}}, {"branches": 2, "range_cm-1": [1135, 1143], "kinetic_energy_percent": {"H": 71, "B": 29}}, {"branches": 12, "range_cm-1": [2526, 2565], "kinetic_energy_percent": {"H": 91}}, {"branches": 8, "range_cm-1": [2573, 2610], "kinetic_energy_percent": {"H": 91}}, {"branches": 4, "range_cm-1": [2645, 2650], "kinetic_energy_percent": {"H": 91}}], "zero_point_energy_meV_per_atom": 189.4, "vibrational_free_energy_meV_per_atom": {"50 K": 189, "100 K": 189, "200 K": 185, "298 K": 180, "600 K": 144, "1000 K": 57}, "vibrational_entropy_J_per_K_mol_atoms": {"50 K": 0.8, "100 K": 2.0, "200 K": 4.3, "298 K": 7.0, "600 K": 15.9, "1000 K": 25.3}, "isochoric_heat_capacity_J_per_K_mol_atoms": {"50 K": 1.3, "100 K": 2.3, "200 K": 5.0, "298 K": 8.8, "600 K": 16.4, "1000 K": 20.4}, "isochoric_specific_heat_at_298_K_J_per_g_K": 1.21, "mean_on_site_force_constant_N_per_m": {"Ca": 71, "B": 446, "H": 152}, "rms_displacement_along_one_axis_at_298_K_Å": null, "rms_displacement_along_one_axis_at_0_K_Å": null, "rms_displacement_by_axis_at_298_K_Å": null}, "ground_state": {"method": "r²SCAN", "program": "dft", "energy_above_hull_meV_per_atom": 0, "magnetic_order": "none"}, "notes_on_the_results": {"notes": ["The zone's boundary is listed only where a wave doubles the cell. The softest mode there has 75% of its kinetic energy on B and 17% on Ca, and moves the atoms mostly along a. H moves furthest.", "A mode at Γ or on the zone's boundary is too soft, beside the calculation's noise, to be sure of its frequency or that it's real, so the displacements are unsettled and may be far off, and the sums at 50 to 200 K are less sure than the rest."]}, "run_times": {"this_property": ["r²SCAN single point, 341 runs: from 6 s (50 atoms, 24 k-points) to 19 s (100 atoms, 12 k-points) on 16 vCPUs (AMD EPYC), summing to 72 min.", "r²SCAN DFPT permittivity and Born charges with their ground state (50 atoms, 24 k-points, further k-points of its own for the field's response): 22 s on 16 vCPUs (AMD EPYC).", "phonopy, phonon spectrum and thermal properties from given force constants (50 atoms): 39 s on 4 vCPUs (AMD EPYC).", "phonopy, phonon density of states from given force constants (50 atoms): 16 s on 4 vCPUs (AMD EPYC).", "phonopy, phonon dispersion from given force constants (50 atoms): 3 s on 4 vCPUs (AMD EPYC).", "Together these used 19 vCPU-hours."]}}